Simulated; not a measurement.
{"material": "amorphous Si₆₄B₂₆La₁₀ oxide", "family": "silicate glasses and oxynitrides", "design": {"base": "Si", "second": "La", "second_percent": 10, "third": "B", "third_percent": 26, "fourth": null, "fourth_percent": 0, "nitrogen": 0}, "nominal_atomic_percent": {"B": 9.22, "La": 3.55, "O": 64.54, "Si": 22.7}, "method": "One cell of this glass, which learned potentials quenched from the melt and DFT then relaxed. One cell's values scatter about the glass's. Springs kept the hot anions from pairing. So fast a quench leaves more disorder than a real glass has, and the composition may really crystallise or unmix. VASP then calculated the cells in r²SCAN+rVV10 at one k-point, without spin. A cell counts as relaxed if no force is over 0.15 eV/Å. A learned potential proposes how the ions follow a strain or a field, and directions in which it slides are pinned. That can leave one cell's modulus a fifth too high. The moduli are Voigt's averages, an upper bound. Neighbours are counted within 1.32 times the cation's usual distance to its three nearest anions, and their means are over the cations. The mean bond length averages each kind of bond's median. The formation energy is from the elements' crystals and molecules, whose runs had their own cutoff and k-meshes, with no correction. The electrons' responses are plain r²SCAN's. The spectrum is of independent electrons on a finer mesh, with the empty bands raised by HSE06's shift. Tauc's line is fitted where α is 30,000 to 200,000 per cm, and no gap is given where it ends well below the cells' lowest transitions. The index is at 633 nm, from ε∞ in a finite field, with that spectrum's dispersion.", "check_against_measurements": {"summary": "Against measurements on dense films and bulk glasses of oxides and oxynitrides, this method's mean error, and its root-mean-square error in a change, were: density 1% low and 5% (45 cases); Young's modulus 18% low and 21% (29 cases); index 1% high and 3% (34 cases); dielectric constant κ 3% low and 37% (76 cases); Tauc gap 13% low and 23% (31 cases, and 1 with no value). Over amorphous materials of all sorts, they were 1% high and 2% for 50 bond lengths, and 1% high and 13% for 53 coordination numbers. No formation energy or thermal conductivity was compared.", "properties": {"density": {"bar": "met", "least_change_taken_as_resolved": "12%"}, "Young's modulus": {"bar": "missed, with an error in a change of 21% (23% among films), against a bar of 11% and 64% for predicting no change", "least_change_taken_as_resolved": "26%"}, "refractive index": {"bar": "missed, with an error in a change of 4.1% among films, against a bar of 3.5% and 19% for predicting no change", "least_change_taken_as_resolved": "7%"}, "dielectric constant κ": {"bar": "missed, with an error in a change of 37% (45% among films), against a bar of 15% and 90% for predicting no change", "least_change_taken_as_resolved": "45%"}, "Tauc gap": {"bar": "missed, with an error in a change of 23%, against a bar of 9% and 39% for predicting no change", "least_change_taken_as_resolved": "26%"}, "mean bond length": {"bar": "missed, with an error in a change of 2.7% among films, against a bar of 2% and 22% for predicting no change", "least_change_taken_as_resolved": "4%"}, "mean coordination number": {"bar": "missed, with an error in a change of 13% (15% among films), against a bar of 10% and 69% for predicting no change", "least_change_taken_as_resolved": "17%"}}}, "atoms_in_the_cell": {"B": 9, "La": 3, "O": 64, "Si": 23}, "density_g_per_cm3": 2.486, "youngs_modulus_gpa": 53.232, "mean_coordination": 3.943, "mean_bond_length_angstrom": 1.693, "formation_energy_ev_per_atom": -2.928, "static_dielectric_constant": 4.644, "refractive_index": 1.505, "tauc_gap_ev": 6.817, "bulk_modulus_gpa": 28.927, "shear_modulus_gpa": 22.304, "electronic_dielectric_constant": 2.24, "hse06_gap_between_levels_at_gamma_ev": 6.055, "failures": [], "structure_from_the_learned_potential": {"cubic_cell_side_angstrom": 11.365, "positions_angstrom": {"B": [[9.359, 5.371, 9.59], [2.274, 4.391, 3.445], [11.328, 6.712, 1.865], [4.406, 3.316, 4.66], [2.868, 9.152, 8.962], [7.952, 5.063, 0.373], [9.557, 8.404, 9.725], [9.269, 4.244, 5.313], [1.191, 6.978, 6.283]], "La": [[6.623, 5.494, 3.783], [11.057, 9.719, 7.744], [2.836, 1.778, 1.911]], "O": [[4.712, 4.665, 5.277], [0.32, 3.905, 11.081], [1.165, 4.463, 4.215], [3.99, 2.394, 5.668], [6.667, 4.949, 11.314], [4.27, 6.56, 9.544], [9.001, 5.107, 10.895], [9.876, 1.879, 11.002], [7.204, 9.098, 1.382], [1.12, 7.998, 7.111], [4.91, 5.839, 2.485], [7.617, 2.972, 8.305], [4.244, 4.053, 0.664], [3.317, 3.527, 3.658], [6.09, 4.905, 7.54], [1.743, 9.583, 3.924], [8.847, 10.974, 5.122], [5.694, 1.172, 8.191], [8.24, 5.058, 1.727], [6.814, 9.557, 10.183], [10.282, 3.285, 1.813], [7.743, 0.952, 9.844], [10.75, 8.925, 4.828], [10.666, 5.622, 9.408], [7.385, 1.145, 3.38], [4.001, 8.827, 8.28], [0.148, 6.472, 0.538], [4.934, 0.99, 2.179], [1.315, 7.122, 4.892], [2.771, 1.411, 7.806], [8.136, 4.428, 6.079], [8.88, 8.168, 10.91], [6.445, 0.537, 5.722], [10.149, 0.005, 9.078], [11.18, 11.328, 4.093], [7.565, 7.5, 3.515], [6.546, 2.909, 1.515], [10.851, 8.437, 9.55], [3.334, 6.683, 0.567], [2.218, 10.306, 8.523], [10.581, 5.86, 2.641], [9.181, 9.662, 2.918], [10.486, 4.083, 5.844], [2.307, 5.024, 2.223], [2.286, 0.823, 3.798], [0.84, 1.641, 0.913], [1.79, 5.828, 10.007], [3.595, 4.021, 7.622], [8.496, 5.419, 8.54], [6.686, 10.158, 7.59], [9.0, 4.279, 3.956], [6.344, 7.691, 8.302], [6.768, 9.983, 3.871], [8.738, 8.746, 8.57], [4.301, 6.586, 6.944], [1.584, 11.05, 6.133], [4.235, 10.909, 6.734], [1.448, 3.062, 6.41], [5.617, 2.977, 3.928], [5.773, 2.692, 10.303], [1.096, 5.638, 6.656], [8.905, 10.747, 0.041], [0.465, 7.824, 2.486], [2.464, 8.433, 10.046]], "Si": [[5.752, 0.006, 7.071], [7.946, 9.441, 0.004], [3.744, 5.436, 1.5], [2.927, 6.894, 10.392], [7.663, 8.98, 2.935], [4.629, 5.003, 6.861], [6.083, 1.913, 2.751], [6.706, 1.949, 9.185], [11.034, 2.616, 0.492], [1.404, 11.085, 4.461], [0.734, 8.32, 4.013], [9.644, 4.577, 2.469], [7.61, 4.426, 7.644], [4.764, 7.405, 8.264], [7.351, 11.347, 4.519], [5.784, 3.615, 0.262], [9.266, 0.543, 10.287], [7.13, 9.058, 8.672], [2.961, 2.716, 6.872], [0.36, 5.458, 10.647], [2.755, 11.252, 7.267], [0.728, 4.348, 5.777], [9.979, 10.245, 4.194]]}}, "structure_relaxed_by_dft": {"cubic_cell_side_angstrom": 11.342, "positions_angstrom": {"B": [[9.326, 5.362, 9.582], [2.272, 4.353, 3.431], [11.334, 6.707, 1.846], [4.384, 3.288, 4.645], [2.856, 9.113, 8.929], [7.911, 5.105, 0.382], [9.548, 8.368, 9.694], [9.242, 4.275, 5.314], [1.229, 6.969, 6.28]], "La": [[6.584, 5.499, 3.823], [11.034, 9.705, 7.716], [2.862, 1.709, 1.843]], "O": [[4.659, 4.644, 5.265], [0.295, 3.884, 11.083], [1.182, 4.438, 4.227], [3.955, 2.37, 5.66], [6.625, 4.997, 11.294], [4.281, 6.533, 9.511], [8.97, 5.099, 10.888], [9.849, 1.852, 10.996], [7.178, 9.029, 1.378], [1.166, 8.005, 7.099], [4.89, 5.813, 2.501], [7.603, 2.966, 8.283], [4.222, 4.05, 0.652], [3.324, 3.487, 3.613], [6.053, 4.902, 7.527], [1.771, 9.564, 3.931], [8.842, 10.937, 5.109], [5.675, 1.175, 8.173], [8.194, 5.121, 1.739], [6.789, 9.492, 10.147], [10.181, 3.29, 1.818], [7.713, 0.939, 9.834], [10.741, 8.897, 4.808], [10.638, 5.602, 9.394], [7.426, 1.178, 3.373], [4.012, 8.812, 8.269], [0.173, 6.468, 0.519], [4.978, 0.99, 2.18], [1.338, 7.103, 4.882], [2.764, 1.397, 7.821], [8.105, 4.44, 6.078], [8.86, 8.119, 10.872], [6.446, 0.558, 5.703], [10.11, 11.329, 9.063], [11.17, 11.298, 4.066], [7.561, 7.496, 3.56], [6.544, 2.951, 1.518], [10.843, 8.407, 9.518], [3.337, 6.673, 0.56], [2.215, 10.274, 8.496], [10.578, 5.858, 2.622], [9.165, 9.636, 2.896], [10.459, 4.12, 5.841], [2.29, 5.014, 2.22], [2.308, 0.833, 3.773], [0.799, 1.652, 1.008], [1.811, 5.757, 9.982], [3.569, 4.006, 7.624], [8.451, 5.422, 8.539], [6.678, 10.147, 7.56], [8.967, 4.324, 3.961], [6.344, 7.661, 8.226], [6.754, 9.993, 3.842], [8.727, 8.718, 8.534], [4.264, 6.575, 6.911], [1.578, 11.05, 6.111], [4.225, 10.889, 6.705], [1.418, 3.038, 6.421], [5.627, 2.971, 3.947], [5.777, 2.711, 10.283], [1.128, 5.63, 6.658], [8.865, 10.694, 0.044], [0.497, 7.816, 2.473], [2.444, 8.38, 10.0]], "Si": [[5.741, 0.018, 7.043], [7.916, 9.382, 11.342], [3.728, 5.425, 1.503], [2.928, 6.85, 10.358], [7.644, 8.958, 2.934], [4.589, 4.988, 6.848], [6.108, 1.937, 2.754], [6.692, 1.946, 9.167], [10.976, 2.611, 0.532], [1.422, 11.075, 4.436], [0.76, 8.302, 4.002], [9.594, 4.61, 2.468], [7.574, 4.428, 7.638], [4.76, 7.384, 8.226], [7.355, 0.003, 4.501], [5.771, 3.642, 0.263], [9.233, 0.523, 10.281], [7.119, 9.029, 8.626], [2.936, 2.698, 6.874], [0.367, 5.428, 10.623], [2.749, 11.229, 7.246], [0.729, 4.34, 5.784], [9.971, 10.218, 4.168]]}}, "run_times": ["melt and quench on the learned potential PET-MAD-S 1.6 (with VASP's single points, to correct its pressure), 6 runs (96 to 104 atoms): 2,774 to 7,612 s each on 4 vCPUs (AMD EPYC, Intel Xeon).", "r²SCAN+rVV10 relaxation in VASP, 6 runs (96 to 104 atoms): 326 to 868 s each on 16 vCPUs (AMD EPYC, Intel Xeon).", "r²SCAN response to a field in VASP, 4 runs (99 to 104 atoms): 1,228 to 2,639 s each on 16 vCPUs (AMD EPYC, Intel Xeon).", "r²SCAN+rVV10 force constants in VASP, 4 runs (99 to 104 atoms): 449 to 917 s each on 16 vCPUs (AMD EPYC, Intel Xeon).", "r²SCAN+rVV10 elastic constants in VASP, 6 runs (96 to 104 atoms): 821 to 1,346 s each on 16 vCPUs (AMD EPYC, Intel Xeon).", "HSE06 levels in VASP, 4 runs (99 to 104 atoms): 181 to 268 s each on 16 vCPUs (AMD EPYC, Intel Xeon).", "r²SCAN optical spectrum in VASP, 4 runs (99 to 104 atoms): 671 to 1,285 s each on 16 vCPUs (AMD EPYC)."]}